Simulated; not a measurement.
{"formula": "Ba6InN", "space_group": "C2/m", "property": "orbital make-up of the electronic states", "method": {"name": "r²SCAN+rVV10, with Löwdin's projections of the states", "program": "our DFT code", "known_error": "In our tests on 61 crystals, our DFT code and VASP agreed within 0.05 eV on a centre and 1 point on a share nine times in ten, but another choice of orbitals often changes a share by 10 to 60% of itself, and typically moves a centre by 0.1 eV, or by 0.3 for an early metal's d and 0.7 for a metal's p."}, "notes": ["Our DFT code projects the states on free atoms' orbitals, made orthogonal by Löwdin's method, and our own script averages over energy, so counts and shares are approximate.", "A shell's centre is the mean energy of the middle 80% of its filled states, over all its element's atoms, and its marks are the means around their 10% and 90% points. Its count includes its share of the bonds, so a formally empty shell has one too.", "What a shell has below the lowest energy that is counted, as in the 2s bands of N, O and F, is left out, so its count can be short.", "Energies are from the Fermi level, and states are counted down to −12 eV, or −17 for Ba 5p and In 5s. A shell may have gaps between its marks, so its centre is a mean and needn't be a level. Weight in a distant band can pull a mark far out, and the centre too.", "Densities of states are of both spins, and are converged to about 5%, except beside narrow peaks and in dips. Those at the Fermi level are averaged over about 0.1 eV, so beside a steep edge they take in its tail.", "The rest of the states lies in shells that aren't named, such as most elements' outer s, or in no orbital, as between the atoms. Most metals' empty p shells aren't projected on, so their neighbours' counts and shares take in part of that weight.", "The empty d shell of Ba is projected on for the shares, and not for the counts.", "The d shell of Ba is wide enough to take in part of the neighbours' states, so its weight at the Fermi level can be too high.", "These states are calculated without spin–orbit coupling, which would split Ba 5p and In 5p.", "The remaining notes are on the crystal's structure and ground state.", "r²SCAN+rVV10 can give a metal moments that are too large, or that the real one lacks, and can choose the wrong order."], "caution": "The crystal's structure or ground state is in some doubt; see the notes after the results.", "structure": {"cell": {"a": 9.111, "b": 10.909, "c": 7.079, "beta": 106.38}, "sites": [["Ba", "4i", 0.2189, 0, 0.5663], ["Ba", "8j", 0.11, 0.3301, 0.7808], ["In", "2a", 0, 0, 0], ["N", "2d", 0, 0.5, 0.5]], "relaxed_in": "r²SCAN+rVV10", "starting_structure": "a calculated one from the Alexandria database"}, "values": {"filled_shells": {"Ba 5p": {"electrons_per_atom": 6.0, "centre_eV": -14.34, "lower_mark_eV": -14.9, "upper_mark_eV": -13.8}, "In 5s": {"electrons_per_atom": 1.7, "centre_eV": -4.81, "lower_mark_eV": -5.1, "upper_mark_eV": -3.6}, "In 5p": {"electrons_per_atom": 3.2, "centre_eV": -0.75, "lower_mark_eV": -1.5, "upper_mark_eV": -0.3}, "N 2p": {"electrons_per_atom": 4.7, "centre_eV": -2.38, "lower_mark_eV": -2.6, "upper_mark_eV": -1.9}}, "states_at_the_fermi_level_per_eV_per_atom": 0.55, "mean_states_per_eV_per_atom_in_ranges_from_the_fermi_level": {"−1.5 to 0 eV": 0.74, "−0.3 to 0 eV": 0.56, "0 to 0.3 eV": 0.84, "0 to 1.5 eV": 1.08}, "shares_at_the_fermi_level_percent": {"Ba 5d": 71, "In 5p": 16, "N 2p": 1, "the rest": 12}, "states_at_the_fermi_level_per_eV_per_atom_of_its_element": {"Ba 5d": 0.52, "In 5s": 0.008, "In 5p": 0.69, "N 2p": 0.059}}, "ground_state": {"method": "r²SCAN+rVV10", "program": "our DFT code", "energy_above_hull_meV_per_atom": 55, "magnetic_order": "ferromagnetic", "kind_of_order_is_decided_in_this_method": false}, "notes_on_the_results": {"notes": ["Within 1.5 eV of the Fermi level the density of states, per eV and atom and averaged over about 0.1 eV, is highest (1.36) at +0.45 eV. Within 1.5 eV of the Fermi level it is lowest (0.34) at the lower end of that range.", "The remaining notes are on the crystal's structure and ground state.", "The crystal's structure is within 0.1 Å of space group R-3m.", "The crystal's strongest bonds, judged by their lengths, formed layers before its relaxation, and now form a three-dimensional network.", "The magnetic order is undecided, since a rougher run with opposed spins, which are slight within the atomic spheres, ended near or below parallel spins and wasn't followed up."]}, "run_times": {"this_property": ["Our DFT code, r²SCAN+rVV10 single point with density of states, 4 runs (8 atoms, 150 k-points, 10×10×10 k-mesh for the density of states, spin-polarised): 4.3 to 8.4 min each on 16 vCPUs (Intel Xeon), summing to 26 min.", "Of these, the runs added for the analysis of the shells (methods run: r²SCAN+rVV10) used 3.4 vCPU-hours.", "Of these, the runs added for the analysis of the Fermi level (methods run: r²SCAN+rVV10) used 3.4 vCPU-hours.", "A calculation may also rest on runs that weren't added for it."]}}